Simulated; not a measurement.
{"formula": "SnB2O3F2", "space_group": "P31m", "property": "point defect", "of": {"defect": "O on F's site"}, "method": {"name": "HSE06 supercell at one k-point, with the atoms held where r²SCAN+rVV10 left them after a search in PBEsol, and corrected for its size", "program": "VASP 6.6.1, with our DFT code for the band gap and the permittivities, and pydefect 0.10.1 for the correction"}, "notes": ["Charges from +1 to −1 were calculated, in a supercell of 96 atoms whose images lie 10.1 Å apart. There, at one mean-value k-point, away from Γ, VASP relaxed nine defect structures with PBEsol, and then, with r²SCAN+rVV10, the best at each charge that the defect held. A relaxation stops, often at its first step in the second functional, once it is predicted to gain under 4 meV more in the first or 8 meV in the second, and that gain is counted. One that runs out of steps may have up to 50 meV left. The size correction (after Kumagai and Oba) uses a static permittivity of 8.9 to 12.7 by axis.", "Only the nearest neighbours are listed, so longer bonds may be left out.", "The remaining notes are on the crystal's structure and ground state.", "The gap in r²SCAN+rVV10 is typically 20 to 30% too narrow, by our tests."], "caution": "Some of these results are doubtful; see the notes after them.", "values": {"host_band_gap_eV": 5.8, "stable_charges": [1, 0, -1], "transition_levels": [{"charges": "+1/0", "above_valence_band_eV": 0.31, "below_conduction_band_eV": 5.5}, {"charges": "0/-1", "above_valence_band_eV": 0.99, "below_conduction_band_eV": 4.81}]}, "structure": {"cell": {"a": 4.497, "c": 4.67}, "sites": [["Sn", "1a", 0, 0, 0], ["B", "2b", "1/3", "2/3", 0.4104], ["O", "3c", 0.3924, 0, 0.3059], ["F", "2b", "1/3", "2/3", 0.7148]], "relaxed_in": "r²SCAN+rVV10", "starting_structure": "a calculated one from the Open Quantum Materials Database"}, "ground_state": {"method": "r²SCAN+rVV10", "program": "our DFT code", "energy_above_hull_meV_per_atom": 0, "magnetic_order": "none"}, "notes_on_the_results": {"notes": ["VASP then ran HSE06 on three of the defect's structures and on the perfect cell, with the atoms held. Those are the states that were stable in r²SCAN or might become so, and the hybrid hasn't tested any other charge. The valence-band top is the perfect cell's highest level, moved by r²SCAN's step from its k-point to the true top, and the gap of 5.8 eV is HSE06's by our DFT code. These values leave out spin–orbit coupling, which narrows the ground state's gap by 0.05 eV.", "As the Fermi level rises through the gap, the defect's charge goes from +1 to 0, then −1. (+1/0) lies 0.31 eV above the valence-band top and 5.50 eV below the conduction-band bottom. (0/−1) lies 0.99 eV above the valence-band top and 4.81 eV below the conduction-band bottom.", "Counting from the valence-band top, the study from r²SCAN+rVV10's energies, in the same gap, has (+1/0) at 0.35 eV; (0/−1) at 1.06 eV.", "At a charge of −1, it has 1 B at 1.42 Å, where F had 1 B at 1.42 Å. At a charge of 0, with one unpaired electron and 72% of the atoms' spin on one Sn and one O, it has 1 B at 1.45 Å and 1 Sn at 2.13 Å, where F had 1 B at 1.42 Å, and lies 0.3 Å off the site. At a charge of +1, it has 1 B at 1.49 Å and 1 Sn at 2.01 Å, where F had 1 B at 1.42 Å, and lies 0.4 Å off the site.", "In the study in r²SCAN, the last hole at a charge of +1 is bound hardly more deeply, if at all, than one that traps itself in the perfect crystal, which gains 0.83 eV with its self-interaction avoided. So it may belong or pass to the host, and that charge may not be stable. HSE06 often makes so wide a gap too narrow, by a few tenths of an eV or, in the widest, by over 2 eV, so levels may lie further from one edge or both than is given, and one just inside the true gap may be missed."], "on_the_method": {"known_error": "This sort of defect wasn't checked systematically, but donors' levels deeper than 0.1 eV were 0.3 eV from measured ones on average, and anion vacancies' 0.5 eV."}}, "run_times": {"this_property": ["Our DFT code, r²SCAN single point (8 atoms, 5×5×5 k-mesh): 3 s on 4 vCPUs (Intel Xeon 6975P-C).", "Our DFT code, r²SCAN single point (8 atoms, 648 k-points): 11 s on 4 vCPUs (Intel Xeon).", "Our DFT code, r²SCAN single point with band energies, 3 runs (8 atoms): from 6 s (5×5×5 k-mesh, bands at 24 k-points) to 11 s (5×5×5 k-mesh, bands at 108 k-points) on 4 vCPUs (Intel Xeon), summing to 24 s.", "Our DFT code, HSE06 single point with band energies (8 atoms, 81 k-points, bands at 3 k-points): 16 s on 16 vCPUs (Intel Xeon).", "Our DFT code, r²SCAN DFPT Γ-point phonons, permittivity and Born charges with their ground state (8 atoms, 5×5×5 k-mesh, further k-points of its own for the field's response): 33 s on 4 vCPUs (Intel Xeon).", "pydefect, finite-size charge corrections, 10 runs: 2 to 3 s each on 4 vCPUs, summing to 24 s.", "Its runs, timed or not, include those on the perfect crystal, and the semilocal search for the defect's structures."]}}